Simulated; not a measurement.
{"formula": "ThIn", "space_group": "Pbcm", "property": "plasma frequency and Fermi velocity", "method": {"name": "r²SCAN", "program": "The DFT code and BoltzTraP2 26.3.1", "known_error": "In our tests on 28 metals, its plasma frequencies missed the measured ones by 13% in the median and were mostly too high, most of all in the magnets Fe and FeSn, at 1.7 and 2.6 times the measured."}, "notes": ["BoltzTraP2 interpolated the bands from 959 irreducible k-points. The sums over the Fermi surface are at 300 K, without spin–orbit coupling. The plasma frequency is Drude's, unscreened. All electrons are taken to have one mean free path λ, which isn't calculated. Correlations that make electrons heavier are left out."], "values": {"plasma_frequency_eV": 1.82, "rms_fermi_velocity_1e5_m_per_s": 2.15, "resistivity_times_mean_free_path_1e-16_ohm_m2": 34.7, "lowest_plasma_frequency_eV": 1.2, "highest_plasma_frequency_eV": 2.36, "resistivity_times_mean_free_path_along_best_axis_1e-16_ohm_m2": 21.9, "resistivity_times_mean_free_path_along_worst_axis_1e-16_ohm_m2": 72.6}, "structure": {"cell": {"a": 10.882, "b": 9.996, "c": 6.51}, "sites": [["Th", "4c", 0.1121, 0.25, 0], ["Th", "4d", 0.1913, 0.6303, 0.25], ["Th", "4d", 0.3826, 0.032, 0.25], ["In", "4c", 0.5685, 0.25, 0], ["In", "4d", 0.0907, 0.9476, 0.25], ["In", "4d", 0.3567, 0.3692, 0.25]], "relaxed_in": "r²SCAN", "starting_structure": "a measured one from the Crystallography Open Database"}, "ground_state": {"method": "r²SCAN", "program": "dft", "energy_above_hull_meV_per_atom": 0, "magnetic_order": "none"}, "notes_on_the_results": {"notes": ["The plasma frequency is 2.36 eV along c, 1.70 along b and 1.20 along a, with a root mean square of 1.82. On their own k-mesh, these sums have 0.81 states per eV and atom at the Fermi level.", "The resistivity times λ is 21.9 × 10⁻¹⁶ Ω m² along c, 37.1 along b and 72.6 along a, with a harmonic mean of 34.7."]}, "run_times": {"this_property": ["r²SCAN single point with band energies, 9 runs (24 atoms, 60 k-points): from 34 s (bands at 30 k-points) to 3.5 min (bands at 959 k-points) on 16 vCPUs (AMD EPYC), summing to 16 min.", "BoltzTraP2, band interpolation and Boltzmann transport, 5 runs (24 atoms, 13 bands): from 3 s (30 irreducible k-points) to 7 s (959 irreducible k-points) on 4 vCPUs (AMD EPYC), summing to 19 s.", "Together these used 4.4 vCPU-hours."]}}